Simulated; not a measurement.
{"formula": "Sc2Se3", "space_group": "Fddd", "property": "point defect", "of": {"defect": "Zn on Sc's site", "site": ["Sc", "16g", 0.125, 0.125, 0.042]}, "method": {"name": "r²SCAN supercell at one k-point, searched from several starting structures in PBEsol, corrected for its size, and set against HSE06's band edges", "program": "VASP 6.6.1, with our DFT code for the band edges and the permittivity, and pydefect 0.10.1 for the correction", "known_error": "Twenty-four acceptors' levels were 0.26 eV from measured ones on average, and mostly too deep; formation energies were 0.5 eV off for Schottky and Frenkel pairs, nearly all in halides, and a like calculation of neutral oxygen vacancies was 0.8 eV off."}, "notes": ["Charges from +1 to −1 were calculated, in a supercell of 60 atoms whose images lie 10.9 Å apart. There, at one mean-value k-point, away from Γ, VASP relaxed nine defect structures with PBEsol, and then, with r²SCAN, the best at each charge that the defect held. A relaxation stops, often at its first step in the second functional, once it is predicted to gain under 4 meV more in the first or 8 meV in the second, and that gain is counted. One that runs out of steps may have up to 50 meV left. The size correction (after Kumagai and Oba) uses a static permittivity of 21 to 22 by axis. Of two sites it is on the one that is lowest at a charge of −1, by 0.10 eV in PBEsol. Its other charges were started only there, and on another site its levels may differ.", "Only the nearest neighbours are listed, so longer bonds may be left out."], "values": {"host_band_gap_eV": 1.46, "stable_charges": [0, -1], "transition_levels": [{"charges": "0/-1", "above_valence_band_eV": 0.01, "below_conduction_band_eV": 1.44, "kind": "shallow acceptor"}], "formation_energy_with_fermi_level_at_valence_band_top_eV": {"+1": 1.69, "0": 1.55, "-1": 1.57}, "formation_energy_with_fermi_level_in_mid_gap_eV": 0.84, "growth_for_these_energies": {"favours_the_defect": "most", "chemical_potentials_from_elements_at_0_K_eV": {"Zn": -1.7, "Sc": -4.92}, "in_equilibrium_with": ["elemental Se", "solid ZnSe from the Materials Project"]}}, "structure": {"origin_choice": 2, "cell": {"a": 7.724, "b": 10.88, "c": 23.077}, "sites": [["Sc", "16g", 0.125, 0.125, 0.042], ["Sc", "16g", 0.125, 0.125, 0.3762], ["Se", "16e", 0.3704, 0.125, 0.125], ["Se", "32h", 0.1198, 0.3722, 0.2066]], "relaxed_in": "r²SCAN", "starting_structure": "a calculated one from the Materials Project"}, "ground_state": {"method": "r²SCAN", "program": "our DFT code", "energy_above_hull_meV_per_atom": 0, "magnetic_order": "none"}, "notes_on_the_results": {"notes": ["Aligned by the mean electrostatic potential, HSE06's valence-band top lies 0.20 eV below r²SCAN's, and its conduction-band bottom 0.27 eV above r²SCAN's, whose gap is 0.99 eV with the supercell's settings. Unless it is said below, a deep level stays put while those edges move, so its depth changes by that edge's shift.", "The level (0/−1) is shallow: no deeper state of its hole was found by a search that began in PBEsol, and a hydrogen-like model with a calculated band mass of 0.49 free-electron masses binds it by roughly 0.015 eV. No positive state was found to be stable in the gap (though the crossing (+1/−1) lies only 0.06 eV inside the valence band).", "At a charge of −1, it has 4 Se at 2.49 to 2.53 Å, where Sc had 6 Se at 2.69 to 2.73 Å (of which 2 Se are now 3.28 Å away), and lies 0.6 Å off the site.", "At a charge of +1 it or the atoms near it can rearrange, but the best such structure that was found misses being stable by 0.14 eV where it comes nearest: it has 4 Se at 2.39 to 2.56 Å, where Sc had 6 Se at 2.69 to 2.73 Å (of which 2 Se are now 3.22 to 3.77 Å away), and lies 1.1 Å off the site, and one Se atom has moved 1.0 Å towards the defect's site.", "The remaining notes are on the crystal's structure and ground state.", "At its size, the gap in r²SCAN is typically 20 to 40% too narrow, by our tests, and can be under half the real one."]}, "run_times": {"this_property": ["Our DFT code, r²SCAN single point (20 atoms, 25 k-points): 17 s on 4 vCPUs (Intel Xeon Platinum 8488C).", "Our DFT code, HSE06 single point (20 atoms, 32 k-points): 48 min on 32 vCPUs (AMD EPYC).", "Our DFT code, r²SCAN single point with band energies (20 atoms, 63 k-points, bands at 4 k-points): 27 s on 4 vCPUs (AMD EPYC).", "Our DFT code, r²SCAN DFPT Γ-point phonons, permittivity and Born charges with their ground state (20 atoms, 48 k-points, further k-points of its own for the field's response): 8 s on one H100 GPU.", "pydefect, finite-size charge corrections, 11 runs: 2 to 4 s each on 4 vCPUs, summing to 32 s.", "Its runs, timed or not, include those on the perfect crystal, and any on an element, but not those behind its hull of competing phases."]}}